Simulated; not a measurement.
{"formula": "SbAs", "space_group": "C2/m", "property": "Mössbauer parameters", "of": {"nucleus": "121Sb"}, "method": {"name": "r²SCAN+rVV10", "program": "dft", "known_error": "In our tests its isomer shifts missed 16 measured ones by 0.5 mm/s on average, and its quadrupole couplings missed 83 measured ones of various elements, three of them Sb's, by 10% in the median."}, "notes": ["The parameters are for atoms at rest. Velocities are for the γ ray of 37.13 keV. The coupling is eQVzz, for the ground level's tabulated quadrupole moment Q of −543 mb (Stone, IAEA, INDC(NDS)-0833, 2021).", "The isomer shift is against InSb, from the density at the nucleus by a straight line that is fitted to the measured shifts of 16 sites. In our tests that line put InSb itself at +0.47 mm/s, and not at zero. How well it ranks similar crystals hasn't been tested.", "Spin–orbit coupling is left out, which can move the gradients at and beside Sb. In our tests it moved some heavy elements' by next to nothing, and Bi's in Bi₂Se₃ by over half."], "caution": "The crystal's structure or ground state is in some doubt; see the notes after the results.", "values": {"sites": {"Sb": {"isomer_shift_mm_per_s": -2.84, "quadrupole_coupling_mm_per_s": 7.61, "Vzz_1e21_V_per_m2": -17.4, "asymmetry": 0.19, "Vzz_axis": "at 68° to its shortest bond (to As)"}}}, "structure": {"cell": {"a": 11.753, "b": 3.977, "c": 4.683, "beta": 91.81}, "sites": [["Sb", "4i", 0.1198, 0, 0.0861], ["As", "4i", 0.3969, 0, 0.5321]], "relaxed_in": "r²SCAN+rVV10", "starting_structure": "a calculated one from the Alexandria database"}, "ground_state": {"method": "r²SCAN+rVV10", "program": "dft", "energy_above_hull_meV_per_atom": 28, "magnetic_order": "none"}, "notes_on_the_results": {"notes": ["By Löwdin's projections, Sb's valence shell holds 1.79 s and 3.01 p electrons, of which the p orbital along the axis of Vzz holds 1.15 electrons, and the two across it 0.93 each on average. These counts move charge from anions to cations, so they compare only between sites with like neighbours, and to about 0.03 electron. In our tests such counts followed large changes of a gradient, but not always those of about 10%. In a few test crystals an s electron was worth about −19 mm/s of shift, and a p electron +1.", "The remaining notes are on the crystal's structure and ground state.", "The crystal lies 28 meV per atom above another structure of this formula, one from the Materials Project in space group R3m."]}, "run_times": {"this_property": ["r²SCAN+rVV10 single point with electric field gradients, 2 runs (4 atoms): 8 s (3,528 k-points) and 20 s (9,600 k-points) on 16 vCPUs (AMD EPYC).", "r²SCAN+rVV10 single point (4 atoms, 1,920 k-points): 8 s on 16 vCPUs (AMD EPYC).", "Together these used 9.6 vCPU-minutes."]}}